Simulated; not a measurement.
{"material": "amorphous SiO₂/largely crystalline HfO₂ with an oxide layer of 75% Ba and 25% Ga", "family": "dipole layers between amorphous silica and largely crystalline hafnia", "design": {"dopant": "Ba", "codopant": "Ga", "share": 25}, "added_cations_1e14_per_cm2": {"Ba": 5.44, "Ga": 1.81}, "method": "Learned potentials made this structure. NEP89 quenched the two films, and PET-MAD relaxed them, and then, with every mass set to 25 u, melted the middle of the stack at 5000 K, held it at 3200 K for 4.5 ps, cooled it to 1400 K in 9 ps and then to 100 K, and relaxed it. r²SCAN at 500 eV (PAW, Γ point, dipole correction) then relaxed it for up to 12 steps, towards 0.12 eV/Å. Atoms tagged 0 stayed where the potentials put them, and those tagged 2 moved as one body. The undoped stacks' and crystalline oxides' values were calculated beforehand in the DFT code, with the same PAW files. A threshold shift is the vacuum step of a blank, which is the same stack with a layer of HfO₂, less this stack's.", "check_against_measurements": "This method missed its check: for six elements, differences between mean shifts were 0.32 V off, where 0.25 was allowed and predicting no change gives 0.44. That supports a large change's direction, and not its size. The other quantities are unchecked. No measured shift was compared for Ba. No measured shift was compared for Ga.", "limits": "There is no silicon channel, gate metal or fixed charge, and the layer was put at the interface by hand. The potentials have no explicit long-range electrostatics. PET-MAD's energies favour large dipoles more than r²SCAN's do, so it probably exaggerates differences between layers. The slab's free faces can set its gap. The melt's height is fixed by an assumed volume for each oxide, which the added thickness mostly repeats.", "note": "This is one small glass. Its step scatters from glass to glass by 0.6 to 1.2 V, depending on the layer, so only the mean of many is a prediction. A state's shares are as the DFT code divides it among the atoms, and another division would give other shares.", "zero_of_the_shifts": "The blank only adds HfO₂ to HfO₂, which should shift nothing, yet its vacuum step lies 0.26 ± 0.05 V from that of the stack with no layer, for an unknown cause. So the zero of these shifts is unsure by about that much, and those from the blank were mostly more negative than the measured ones.", "threshold_shift_of_all_cells_V": {"mean": -0.986, "standard_error": 0.088, "cells": 128, "mean_from_the_stack_with_no_layer": -0.721}, "r2SCAN": {"vacuum_step_hafnia_less_silica_eV": 0.567, "slab_gap_eV": 3.338, "highest_filled_state_shares": {"O": 0.95, "Si": 0.0, "Hf": 0.03, "Ba": 0.01, "Ga": 0.01}, "lowest_empty_state_shares": {"O": 0.69, "Si": 0.24, "Hf": 0.0, "Ba": 0.05, "Ga": 0.02}, "threshold_shift_V": -1.857, "largest_force_left_eV_per_angstrom": 0.084, "dopants": {"Ba": {"effective_coordination_number": 5.43, "oxygen_bond_angstrom": 2.7, "share_of_its_oxygens_on_Si": 0.29, "share_of_its_oxygens_on_Hf": 0.68}, "Ga": {"effective_coordination_number": 3.48, "oxygen_bond_angstrom": 1.817, "share_of_its_oxygens_on_Si": 0.0, "share_of_its_oxygens_on_Hf": 0.67}}, "Si_O_Si_bridges": 46, "oxygens_on_one_Si": 4, "O_O_bonds": 0}, "structure_from_the_learned_potentials": {"cell_angstrom": [10.5, 10.5, 29.0], "elements": "O O O Si O Si Si Si Si O O O Si O O Si O O Si O Si O O Si O Si O Si O Si O O O O O Si O O Si O Si O O O O O O Si O O O O O O O Si O Si Si Si Si O Si O O O O O Si O O O O Hf O Hf Hf O O O O O O O O O Hf Hf O O O Hf O Hf O O O O Hf O Hf O O O Hf O Hf Hf O O O O Hf Hf Hf O Hf Hf O Hf O O O Hf Hf Hf O O O Hf O Hf O O O O O O O O Hf O O O O Ba Ba Ga Ba O O O O Ba O Ga Ba O O O Ba", "tags": "10100111100101111100001100001000111111010101001000010001111010110101010022122122122221112121112222212211211121221221111211112212122111212111122211111111111111111", "positions_angstrom": [[2.79, 5.231, 10.037], [8.64, 5.703, 7.323], [2.342, 9.796, 8.768], [5.654, 4.928, 6.513], [6.681, 10.021, 8.623], [6.155, 1.048, 8.949], [3.123, 1.693, 13.591], [2.577, 6.454, 11.154], [1.557, 4.799, 9.037], [6.353, 4.644, 7.96], [8.553, 8.902, 7.205], [1.856, 1.746, 12.476], [1.719, 0.686, 8.304], [4.421, 1.361, 12.528], [9.136, 6.029, 11.424], [9.247, 10.075, 11.238], [4.87, 0.856, 9.947], [0.296, 10.28, 11.615], [2.967, 1.622, 5.735], [2.766, 3.223, 5.424], [8.082, 9.222, 8.702], [2.188, 3.916, 7.793], [8.08, 7.743, 9.411], [1.572, 0.726, 11.263], [8.873, 7.211, 5.176], [7.969, 4.474, 8.17], [9.904, 9.843, 5.164], [2.728, 4.519, 6.378], [8.302, 0.69, 11.911], [0.227, 0.651, 5.705], [0.451, 7.987, 6.546], [4.494, 1.259, 5.242], [9.167, 3.128, 11.49], [9.105, 10.091, 9.62], [8.2, 4.603, 9.71], [2.945, 8.374, 9.087], [1.408, 1.401, 9.759], [6.567, 7.13, 11.302], [8.563, 2.838, 5.782], [2.873, 10.232, 11.266], [8.208, 5.837, 5.752], [7.191, 1.932, 9.882], [2.876, 1.287, 7.329], [6.789, 2.878, 12.451], [8.455, 3.114, 7.396], [5.592, 3.574, 5.648], [3.357, 3.224, 14.043], [9.53, 8.482, 5.992], [0.432, 0.506, 7.321], [6.58, 5.996, 5.705], [1.726, 0.815, 5.043], [2.053, 7.728, 10.292], [4.114, 5.325, 6.639], [0.811, 6.047, 8.332], [7.326, 1.817, 5.367], [8.163, 7.301, 10.963], [5.252, 9.375, 11.788], [4.411, 0.237, 11.377], [5.159, 7.933, 11.014], [1.43, 6.865, 7.08], [7.788, 2.196, 11.452], [1.761, 5.754, 5.929], [9.446, 4.516, 10.729], [0.372, 4.275, 10.018], [8.563, 4.352, 5.096], [4.101, 6.891, 11.667], [5.712, 1.647, 7.48], [4.532, 8.268, 9.54], [5.797, 2.002, 5.91], [8.824, 8.567, 11.78], [2.737, 7.598, 7.71], [9.898, 2.016, 5.401], [8.14, 3.029, 22.144], [9.614, 10.028, 23.528], [6.579, 3.096, 18.172], [9.616, 3.028, 23.528], [1.777, 8.278, 22.425], [6.246, 8.267, 20.12], [0.41, 4.776, 23.896], [2.89, 6.528, 22.141], [1.062, 9.559, 17.965], [5.611, 6.53, 21.947], [8.469, 1.28, 23.957], [3.218, 4.778, 23.955], [8.138, 6.532, 22.145], [6.411, 10.407, 18.073], [5.474, 2.899, 19.864], [2.61, 8.071, 17.992], [0.409, 8.279, 23.899], [1.038, 3.905, 17.962], [5.61, 10.029, 21.947], [5.347, 10.144, 19.679], [1.204, 6.501, 18.213], [0.021, 6.639, 19.913], [0.363, 3.028, 21.94], [5.658, 1.278, 23.904], [2.892, 3.029, 22.14], [8.469, 8.281, 23.957], [4.364, 3.027, 23.531], [4.309, 4.484, 19.65], [7.027, 1.28, 22.432], [3.216, 1.279, 23.954], [9.238, 6.28, 18.353], [6.826, 1.265, 20.272], [7.028, 4.78, 22.431], [9.213, 0.012, 18.554], [5.487, 6.36, 19.808], [0.158, 9.882, 19.797], [0.361, 10.027, 21.942], [6.788, 4.711, 20.371], [0.361, 6.529, 21.942], [8.47, 4.781, 23.956], [10.426, 5.557, 16.746], [7.025, 8.28, 22.434], [1.779, 4.777, 22.425], [10.006, 7.451, 16.078], [3.143, 4.931, 15.331], [2.81, 5.034, 18.439], [9.09, 2.788, 18.879], [4.361, 10.028, 23.532], [1.545, 8.302, 20.22], [8.716, 4.541, 16.63], [1.652, 4.806, 20.3], [8.085, 4.657, 18.712], [1.778, 1.279, 22.425], [9.614, 6.529, 23.528], [1.163, 5.334, 15.177], [5.658, 4.778, 23.901], [3.663, 6.851, 19.27], [4.361, 6.527, 23.531], [5.613, 3.028, 21.946], [7.828, 1.336, 18.176], [9.533, 4.816, 20.256], [3.569, 3.777, 16.916], [3.216, 8.278, 23.953], [3.953, 9.465, 18.365], [0.409, 1.28, 23.896], [4.232, 1.41, 19.57], [7.061, 9.184, 15.142], [1.088, 1.316, 20.113], [0.314, 3.24, 19.798], [2.889, 10.029, 22.141], [8.138, 10.03, 22.144], [5.657, 8.278, 23.906], [2.21, 8.552, 15.94], [4.65, 8.529, 14.916], [2.744, 1.244, 17.354], [8.291, 10.43, 15.276], [4.795, 4.255, 12.112], [6.536, 6.024, 18.171], [3.342, 6.361, 16.835], [1.767, 5.994, 12.392], [4.731, 5.604, 14.383], [7.828, 8.237, 17.715], [7.895, 1.464, 16.142], [0.467, 9.067, 16.263], [0.263, 7.482, 13.632], [3.13, 0.619, 14.743], [10.062, 10.093, 15.067], [9.441, 8.293, 20.06], [6.553, 3.743, 15.605]]}, "structure_after_r2SCAN": {"cell_angstrom": [10.5, 10.5, 29.0], "elements": "O O O Si O Si Si Si Si O O O Si O O Si O O Si O Si O O Si O Si O Si O Si O O O O O Si O O Si O Si O O O O O O Si O O O O O O O Si O Si Si Si Si O Si O O O O O Si O O O O Hf O Hf Hf O O O O O O O O O Hf Hf O O O Hf O Hf O O O O Hf O Hf O O O Hf O Hf Hf O O O O Hf Hf Hf O Hf Hf O Hf O O O Hf Hf Hf O O O Hf O Hf O O O O O O O O Hf O O O O Ba Ba Ga Ba O O O O Ba O Ga Ba O O O Ba", "tags": "10100111100101111100001100001000111111010101001000010001111010110101010022122122122221112121112222212211211121221221111211112212122111212111122211111111111111111", "positions_angstrom": [[2.774, 5.237, 10.031], [8.64, 5.703, 7.323], [2.339, 9.783, 8.733], [5.654, 4.928, 6.513], [6.681, 10.021, 8.623], [6.147, 1.043, 8.954], [3.045, 1.471, 13.606], [2.543, 6.454, 11.166], [1.545, 4.795, 9.044], [6.353, 4.644, 7.96], [8.553, 8.902, 7.205], [1.84, 1.688, 12.438], [1.719, 0.686, 8.304], [4.387, 1.242, 12.576], [9.114, 6.022, 11.392], [9.218, 10.062, 11.239], [4.863, 0.858, 9.951], [0.273, 10.247, 11.586], [2.967, 1.622, 5.735], [2.766, 3.223, 5.424], [8.082, 9.222, 8.702], [2.188, 3.916, 7.793], [8.058, 7.737, 9.392], [1.558, 0.664, 11.238], [8.873, 7.211, 5.176], [7.969, 4.474, 8.17], [9.904, 9.843, 5.164], [2.728, 4.519, 6.378], [8.265, 0.688, 11.878], [0.227, 0.651, 5.705], [0.451, 7.987, 6.546], [4.494, 1.259, 5.242], [9.11, 3.137, 11.515], [9.109, 10.078, 9.613], [8.203, 4.584, 9.699], [2.934, 8.364, 9.099], [1.399, 1.385, 9.749], [6.541, 7.073, 11.264], [8.563, 2.838, 5.782], [2.87, 10.182, 11.211], [8.208, 5.837, 5.752], [7.198, 1.934, 9.842], [2.876, 1.287, 7.329], [6.672, 2.849, 12.382], [8.455, 3.114, 7.396], [5.592, 3.574, 5.648], [3.292, 2.958, 14.152], [9.53, 8.482, 5.992], [0.432, 0.506, 7.321], [6.58, 5.996, 5.705], [1.726, 0.815, 5.043], [2.023, 7.719, 10.288], [4.114, 5.325, 6.639], [0.811, 6.047, 8.332], [7.326, 1.817, 5.367], [8.13, 7.29, 10.944], [5.285, 9.348, 11.723], [4.41, 0.188, 11.368], [5.143, 7.89, 11.016], [1.43, 6.865, 7.08], [7.734, 2.192, 11.437], [1.761, 5.754, 5.929], [9.43, 4.5, 10.735], [0.352, 4.251, 10.005], [8.563, 4.352, 5.096], [4.059, 6.89, 11.692], [5.712, 1.647, 7.48], [4.514, 8.208, 9.533], [5.797, 2.002, 5.91], [8.766, 8.561, 11.762], [2.737, 7.598, 7.71], [9.898, 2.016, 5.401], [7.556, 2.58, 22.078], [9.03, 9.579, 23.462], [6.025, 2.641, 18.083], [9.032, 2.579, 23.462], [1.193, 7.829, 22.359], [5.698, 7.824, 20.052], [-0.174, 4.327, 23.83], [2.306, 6.079, 22.074], [0.543, 9.177, 17.933], [5.027, 6.081, 21.88], [7.885, 0.83, 23.891], [2.634, 4.329, 23.888], [7.554, 6.082, 22.078], [5.872, 9.926, 17.987], [4.923, 2.467, 19.798], [2.064, 7.666, 17.989], [-0.175, 7.83, 23.833], [0.451, 3.494, 17.9], [5.026, 9.579, 21.881], [4.816, 9.703, 19.612], [0.667, 6.078, 18.151], [-0.542, 6.186, 19.848], [-0.22, 2.578, 21.874], [5.074, 0.828, 23.837], [2.308, 2.579, 22.074], [7.886, 7.831, 23.891], [3.78, 2.578, 23.464], [3.747, 4.049, 19.622], [6.443, 0.83, 22.366], [2.633, 0.83, 23.888], [8.714, 5.798, 18.266], [6.266, 0.815, 20.181], [6.445, 4.33, 22.364], [8.666, -0.45, 18.444], [4.94, 5.918, 19.756], [-0.416, 9.444, 19.742], [-0.223, 9.578, 21.875], [6.233, 4.252, 20.292], [-0.222, 6.08, 21.876], [7.886, 4.332, 23.89], [9.916, 5.098, 16.686], [6.441, 7.83, 22.368], [1.195, 4.327, 22.359], [9.513, 7.03, 16.043], [2.732, 4.656, 15.357], [2.251, 4.624, 18.437], [8.529, 2.326, 18.804], [3.777, 9.578, 23.465], [0.973, 7.868, 20.134], [8.209, 4.091, 16.53], [1.074, 4.364, 20.232], [7.533, 4.2, 18.638], [1.194, 0.829, 22.358], [9.03, 6.08, 23.462], [0.74, 4.935, 15.126], [5.075, 4.328, 23.835], [3.11, 6.429, 19.254], [3.778, 6.078, 23.465], [5.029, 2.578, 21.88], [7.269, 0.873, 18.109], [8.953, 4.365, 20.192], [3.002, 3.423, 16.911], [2.632, 7.829, 23.886], [3.423, 9.045, 18.291], [-0.175, 0.83, 23.83], [3.694, 0.975, 19.477], [6.624, 8.721, 15.058], [0.507, 0.874, 20.039], [-0.27, 2.793, 19.739], [2.305, 9.579, 22.075], [7.554, 9.58, 22.078], [5.073, 7.829, 23.84], [1.657, 8.187, 15.878], [4.183, 8.154, 15.027], [2.194, 0.843, 17.307], [7.815, 9.992, 15.218], [4.559, 4.184, 12.236], [5.989, 5.575, 18.114], [2.853, 6.031, 16.823], [1.731, 5.929, 12.376], [4.294, 5.437, 14.404], [7.293, 7.759, 17.662], [7.375, 1.014, 16.075], [-0.086, 8.672, 16.272], [0.036, 7.177, 13.713], [2.925, 0.297, 14.644], [9.587, 9.695, 15.009], [8.874, 7.837, 19.961], [6.104, 3.235, 15.512]]}, "run_times": ["melt and quench of 2 cells with the learned potential PET-MAD, 64 runs (161 atoms): 2,061 to 5,702 s each on 4 vCPUs (AMD EPYC, Intel Xeon).", "r²SCAN relaxation, 128 runs (161 atoms): 118 to 1,322 s each on 16 vCPUs (AMD EPYC, Intel Xeon).", "HSE06 single point, 4 runs (161 atoms): 533 to 965 s each on 16 vCPUs (AMD EPYC, Intel Xeon)."]}